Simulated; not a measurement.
{"title": "The resistivity that dilute Cl adds to Ni5Al3", "method": "Plane-wave PAW DFT in our DFT code, at 570 eV with a Fermi–Dirac smearing of 0.1 eV. In a small cell of 64 sites, r²SCAN relaxed each defect from one or more shaken starts with no symmetry, and the lowest end was searched for lower electronic and magnetic states in each functional but LAK, which is run without spin, and only where r²SCAN finds no moment. A moment that gains under 0.01 eV is dropped. That form, and up to two within 0.2 eV of it, were then relaxed with their symmetry held in a large cell of 192 sites at the crystal's own lattice, which chose between them. The resistivity is that of a lone defect in the infinite metal, to all orders in the large cell's self-consistent potential (on 4×4×4 k-points), and is averaged over its equivalent sites and orientations. One at.% is one defect for each 100 of the crystal's atoms. At the Ni site 2a, a separate search in that small cell began with the guest in holes beside the empty site, or in the place of an unlike neighbour that had moved onto it. A few of its lowest new ends were further starts, and were ranked in the large cell too. One is taken if it's lower by about 0.02 eV or more. PBEsol, RPBE and LAK take the same structure, scaled to their own volume of the crystal. It's the cold, dilute limit, with no phonons, clusters or Kondo effect, and with no spin–orbit coupling unless that is named.", "our tests": "In our r²SCAN tests on about ten symmetric defects in six good metals, a denser mesh or a smearing of 0.04 eV changed the resistivity by at most 2%, and a cell of half the size by at most 4% (or 5% for one very weak scatterer). On 28 impurities' places, about twice as many fresh starts of the same kinds found nothing lower by more than about 0.01 eV, but other kinds of start often did. The functionals' spread is no bound on the error. Every guest between the sites also had a separate search, which began with it in a host atom's place. That found a lower form for about one in twelve, all in compounds, and their records give that form or tell of it. About half of all the guests between the sites also had a wider search in VASP, which led to a form lower than ours for about 4% of them, so some of the rest probably have one too. Where H, B, C, N, O, F, P, S, Cl or Ar stands for a host atom, it was also searched from farther off that site. That found a lower form or pair at about one site in five, as their records say. Other guests had that search only in a few roomy hosts. About 600 of the searched sites also had a wider search in VASP, which led to a still lower form or pair at about 4% of them, so some of the rest probably have one too.", "lab check": "This method passed its lab check on elemental metals. The main method differed from the measured residual resistivities of 67 solutes and vacancies, in 12 elemental metals, by 30% on average, where our limit for passing is 35%. The 6 vacancies were off by a factor of 1.6 on average (5 too high), and the 12 solutes in cobalt by a factor of 1.6 on average (11 too low). The worst was a magnetic solute, too low by a factor of 4.9 in r²SCAN, but within a quarter in three other functionals. The main method differed from 6 less certain values, among them Ru's only two, by a factor of 2.3 on average. We found no measurement for Rh, Ir or a compound.", "host": {"formula": "Ni5Al3", "structure": "space group Cmmm", "space group": "Cmmm (65)", "a, b and c in r²SCAN, Å": [6.561, 7.413, 3.732]}, "defects": [{"defect": "Cl between the sites", "the added resistivity in the dilute limit, in µΩ·cm per at.%, as a mean over directions": {"r²SCAN": 36.6, "PBEsol": 35.3, "RPBE": 35.5, "LAK": 38.9}, "the methods' range, as % of their mean": 10, "that resistivity along each axis, in r²SCAN": {"a": 30.9, "b": 50.3, "c": 28.7}, "that resistivity from the small cell, in r²SCAN": {"relaxed": 34.4}, "the relaxed defect, in r²SCAN": {"nearest atoms' distances from it, Å (and those of their sites in the perfect crystal)": ["2 Ni at 2.12 (1.88)", "2 Ni at 2.13 (1.90)", "1 Al at 2.16 (1.23)", "1 Ni at 2.18 (2.05)"], "largest move of a host atom, Å": 0.94, "swelling of the crystal at a fixed number of sites, Å³, from the stress": 24.8, "Bader charge, e": -0.95}, "search": {"starts": 5, "of which ended in this form": 2, "next lowest ends, in r²SCAN": [{"eV higher, in the small cell": 0.38, "nearest atoms": {"Ni": 4, "Al": 2}, "shortest distance, Å": 2.07}, {"eV higher, in the small cell": 1.1, "nearest atoms": {"Ni": 3, "Al": 3}, "shortest distance, Å": 2.02}, {"eV higher, in the small cell": 1.19, "nearest atoms": {"Ni": 4, "Al": 2}, "shortest distance, Å": 2.05}]}, "doubts": ["Some of these results are doubtful; see the notes after them."], "notes_on_the_results": {"doubts": ["A host atom has moved 0.94 Å from its site, so the name says only how the defect began, and the method is less reliable for it.", "Its r²SCAN energy of formation is about 0.4 eV lower than in the small cell, and so may not have converged."]}}, {"defect": "Cl on the Al site 2b", "the added resistivity in the dilute limit, in µΩ·cm per at.%, as a mean over directions": {"r²SCAN": 32.6, "PBEsol": 31.6, "RPBE": 32.1, "LAK": 32.9}, "the methods' range, as % of their mean": 4, "that resistivity along each axis, in r²SCAN": {"a": 27.6, "b": 50.3, "c": 19.7}, "that resistivity from the small cell, in r²SCAN": {"relaxed": 33.7, "with the host's atoms left on their sites": 32.0}, "the relaxed defect, in r²SCAN": {"nearest atoms' distances from it, Å (and those of their sites in the perfect crystal)": ["2 Ni at 2.21 (2.18)", "2 Ni at 2.35 (2.27)", "2 Ni at 2.58 (2.59)"], "largest move of a host atom, Å": 0.1, "distance from the site's middle, Å": 0.33, "swelling of the crystal at a fixed number of sites, Å³, from the stress": 5.1, "Bader charge, e": -0.67}, "search": {"starts": 2, "of which ended in this form": 2}}, {"defect": "Cl on the Al site 4j", "the added resistivity in the dilute limit, in µΩ·cm per at.%, as a mean over directions": {"r²SCAN": 36.2, "PBEsol": 34.9, "RPBE": 34.7, "LAK": 37.3}, "the methods' range, as % of their mean": 7, "that resistivity along each axis, in r²SCAN": {"a": 28.4, "b": 52.3, "c": 28.1}, "that resistivity from the small cell, in r²SCAN": {"relaxed": 36.8, "with the host's atoms left on their sites": 36.3}, "the relaxed defect, in r²SCAN": {"nearest atoms' distances from it, Å (and those of their sites in the perfect crystal)": ["2 Ni at 2.26 (2.20)", "2 Ni at 2.29 (2.24)", "4 Ni at 2.63 (2.56)"], "largest move of a host atom, Å": 0.12, "distance from the site's middle, Å": 0.4, "swelling of the crystal at a fixed number of sites, Å³, from the stress": 5.9, "Bader charge, e": -0.62}, "search": {"starts": 2, "of which ended in this form": 2}}, {"defect": "Cl on the Ni site 2a", "the added resistivity in the dilute limit, in µΩ·cm per at.%, as a mean over directions": {"r²SCAN": 42.2, "PBEsol": 40.7, "RPBE": 40.1, "LAK": 43.3}, "the methods' range, as % of their mean": 8, "that resistivity along each axis, in r²SCAN": {"a": 34.8, "b": 54.0, "c": 37.7}, "that resistivity from the small cell, in r²SCAN": {"relaxed": 42.3, "with the host's atoms left on their sites": 42.7}, "the relaxed defect, in r²SCAN": {"nearest atoms' distances from it, Å (and those of their sites in the perfect crystal)": ["2 Ni at 2.21 (2.14)", "2 Al at 2.39 (2.20)", "4 Ni at 2.74 (2.64)"], "largest move of a host atom, Å": 0.2, "distance from the site's middle, Å": 0.48, "swelling of the crystal at a fixed number of sites, Å³, from the stress": 10.6, "Bader charge, e": -0.88}, "search": {"starts": 3, "of which ended in this form": 2, "next lowest ends, in r²SCAN": [{"eV higher, in the large cell": 0.01, "nearest atoms": {"Ni": 4, "Al": 4}, "shortest distance, Å": 2.21}]}, "doubts": ["Some of these results are doubtful; see the notes after them."], "notes_on_the_results": {"doubts": ["Another form lies within 0.04 eV, and may be the real one."]}}, {"defect": "Cl on the Ni site 4e", "the added resistivity in the dilute limit, in µΩ·cm per at.%, as a mean over directions": {"r²SCAN": 44.7, "PBEsol": 43.9, "RPBE": 43.4, "LAK": 45.7}, "the methods' range, as % of their mean": 5, "that resistivity along each axis, in r²SCAN": {"a": 35.3, "b": 63.0, "c": 35.8}, "that resistivity from the small cell, in r²SCAN": {"relaxed": 43.2, "with the host's atoms left on their sites": 43.8}, "the relaxed defect, in r²SCAN": {"nearest atoms' distances from it, Å (and those of their sites in the perfect crystal)": ["1 Ni at 2.13 (2.00)", "2 Ni at 2.32 (2.26)", "1 Al at 2.38 (2.13)", "2 Al at 2.61 (2.46)"], "largest move of a host atom, Å": 0.25, "distance from the site's middle, Å": 0.61, "swelling of the crystal at a fixed number of sites, Å³, from the stress": 10.9, "Bader charge, e": -0.96}, "search": {"starts": 2, "of which ended in this form": 2}}, {"defect": "Cl bound to a vacancy on the Ni site 4h", "the added resistivity in the dilute limit, in µΩ·cm per at.%, as a mean over directions": {"r²SCAN": 40.8, "PBEsol": 40.8, "RPBE": 40.9, "LAK": 41.2}, "the methods' range, as % of their mean": 1, "that resistivity along each axis, in r²SCAN": {"a": 33.0, "b": 55.3, "c": 34.0}, "that resistivity from the small cell, in r²SCAN": {"relaxed": 41.0, "with the host's atoms left on their sites": 41.1}, "the relaxed defect, in r²SCAN": {"nearest atoms' distances from it, Å (and those of their sites in the perfect crystal)": ["1 Ni at 2.12 (1.96)", "2 Ni at 2.23 (2.15)", "1 Al at 2.28 (1.97)", "2 Al at 2.59 (2.44)"], "largest move of a host atom, Å": 0.33, "distance from the site's middle, Å": 0.81, "swelling of the crystal at a fixed number of sites, Å³, from the stress": 11.5}, "search": {"starts": 2, "of which ended in this form": 1, "next lowest ends, in r²SCAN": [{"eV higher, in the small cell": 0.25, "nearest atoms": {"Al": 5, "Ni": 4}, "shortest distance, Å": 2.24}]}}], "where it sits": {"about": "Each place's energy over the lowest one's, in eV, with any host atom that it replaces returned to the crystal. Vibrations are left out, and this doesn't say how much dissolves. The energies depend on the host's chemical potentials, and are given at the two outer bounds, where one of its own point defects costs nothing. A compound that forms a second phase first can stop an eV or more short of either. A functional is left out if those defects lack it, or if in it they would form by themselves. A place that is lowest at both bounds is lowest at any composition, and otherwise these don't settle it.", "at the bound that is rich in Ni": {"between the sites": {"r²SCAN": 2.29, "PBEsol": 2.15, "RPBE": 2.1}, "on the Al site 2b": {"r²SCAN": 0.05, "PBEsol": 0.0, "RPBE": 0.0}, "on the Al site 4j": {"r²SCAN": 0.0, "PBEsol": 0.07, "RPBE": 0.01}, "on the Ni site 2a": {"r²SCAN": 0.81, "PBEsol": 0.75, "RPBE": 0.66}, "on the Ni site 4e": {"r²SCAN": 0.66, "PBEsol": 0.55, "RPBE": 0.53}, "bound to a vacancy on the Ni site 4h": {"r²SCAN": 0.78, "PBEsol": 0.67, "RPBE": 0.67}}, "at the bound that is rich in Al": {"between the sites": {"r²SCAN": 1.97, "PBEsol": 1.94, "RPBE": 1.9}, "on the Al site 2b": {"r²SCAN": 0.29, "PBEsol": 0.37, "RPBE": 0.34}, "on the Al site 4j": {"r²SCAN": 0.23, "PBEsol": 0.43, "RPBE": 0.35}, "on the Ni site 2a": {"r²SCAN": 0.15, "PBEsol": 0.2, "RPBE": 0.13}, "on the Ni site 4e": {"r²SCAN": 0.0, "PBEsol": 0.0, "RPBE": 0.0}, "bound to a vacancy on the Ni site 4h": {"r²SCAN": 0.11, "PBEsol": 0.12, "RPBE": 0.14}}, "halfway between those": {"between the sites": {"r²SCAN": 2.01, "PBEsol": 1.86, "RPBE": 1.83}, "on the Al site 2b": {"r²SCAN": 0.05, "PBEsol": 0.0, "RPBE": 0.0}, "on the Al site 4j": {"r²SCAN": 0.0, "PBEsol": 0.07, "RPBE": 0.01}, "on the Ni site 2a": {"r²SCAN": 0.36, "PBEsol": 0.29, "RPBE": 0.23}, "on the Ni site 4e": {"r²SCAN": 0.21, "PBEsol": 0.09, "RPBE": 0.1}, "bound to a vacancy on the Ni site 4h": {"r²SCAN": 0.33, "PBEsol": 0.21, "RPBE": 0.24}}}, "series": ["The resistivity of Cl between the sites in conductors for wiring", "The resistivity of foreign atoms between the sites of Ni5Al3", "The resistivity of Cl in place of an atom in conductors for wiring", "The resistivity of foreign atoms on the Al site 2b of Ni5Al3", "The resistivity of foreign atoms on the Al site 4j of Ni5Al3", "The resistivity of foreign atoms on the Ni site 2a of Ni5Al3", "The resistivity of foreign atoms on the Ni site 4e of Ni5Al3", "The resistivity of foreign atoms on the Ni site 4h of Ni5Al3"], "structures, in r²SCAN": {"crystal": {"primitive vectors, Å": [[0.0, 0.0, 3.7325], [3.2806, -3.7065, 0.0], [3.2806, 3.7065, 0.0]], "atoms, Å": ["Al 3.2806 0 0", "Al 3.2806 -2.067 1.8662", "Al 3.2806 2.067 1.8662", "Ni 0 0 0", "Ni 1.6403 1.8533 0", "Ni 1.6403 -1.8533 0", "Ni 1.8121 0 1.8662", "Ni 4.749 0 1.8662"], "supercell, in primitive vectors": [[-3, 1, -1], [3, 1, -1], [0, -1, -3]]}, "Cl between the sites": {"place in the crystal, Å": [2.053, 0.0, -0.002], "nearest atoms, from there": ["Cl 0 0 0", "Ni -0.365 0 -2.087", "Ni -0.363 0 2.089", "Ni -0.561 2.055 0.004", "Ni -0.561 -2.055 0.004", "Al 2.163 0 0.004", "Ni -2.181 0 0.002", "Al 1.275 -2.097 -1.88", "Al 1.275 2.097 -1.88", "Al 1.275 -2.097 1.885", "Al 1.275 2.097 1.885", "Al -2.127 1.704 -1.914", "Al -2.127 -1.704 -1.914", "Al -2.128 -1.703 1.919", "Al -2.128 1.703 1.919", "Ni 2.8 0 -2.098", "Ni 2.8 0 2.105", "Ni 2.982 -2.06 0.002", "Ni 2.982 2.06 0.002", "Ni 1.225 -3.714 0.002", "Ni 1.225 3.714 0.002", "Al 1.218 0 -3.784", "Al 1.216 0 3.79", "Ni -3.694 -1.894 0.002", "Ni -3.694 1.894 0.002"]}, "Cl on the Al site 2b": {"place in the crystal, Å": [3.281, 0.0, 0.0], "nearest atoms, from there": ["Cl 0.333 0 0", "Ni -1.495 0 1.814", "Ni -1.495 0 -1.814", "Ni 1.517 0 1.87", "Ni 1.517 0 -1.87", "Ni 1.718 -1.899 0", "Ni 1.718 1.899 0", "Ni -1.717 1.903 0", "Ni -1.717 -1.903 0", "Al -0.024 -2.128 1.883", "Al -0.024 2.128 1.883", "Al -0.024 -2.128 -1.883", "Al -0.024 2.128 -1.883", "Ni -3.309 0 0", "Ni 3.378 0 0", "Ni -0.01 -3.692 0", "Ni -0.01 3.692 0", "Al -0.02 0 3.699", "Al -0.02 0 -3.699", "Al -3.289 1.645 -1.869", "Al -3.289 -1.645 1.869", "Al -3.289 1.645 1.869", "Al -3.289 -1.645 -1.869", "Al 3.314 -1.658 -1.876", "Al 3.314 -1.658 1.876", "Al 3.314 1.658 1.876", "Al 3.314 1.658 -1.876"]}, "Cl on the Al site 4j": {"place in the crystal, Å": [3.281, -2.067, 1.866], "nearest atoms, from there": ["Cl 0 -0.395 0", "Ni 1.88 -1.657 0", "Ni -1.88 -1.657 0", "Ni 0 -1.657 -1.913", "Ni 0 -1.657 1.913", "Ni -1.701 0.228 1.905", "Ni 1.701 0.228 -1.905", "Ni -1.701 0.228 -1.905", "Ni 1.701 0.228 1.905", "Ni -1.558 2.149 0", "Ni 1.558 2.149 0", "Al 0 2.065 1.821", "Al 0 2.065 -1.821", "Al 3.309 0.438 0", "Al -3.309 0.438 0", "Al 0 -3.348 0", "Al 0 0.002 3.728", "Al 0 0.002 -3.728", "Al 0 4.132 0", "Al -3.291 -1.652 1.885", "Al 3.291 -1.652 -1.885", "Al -3.291 -1.652 -1.885", "Al 3.291 -1.652 1.885", "Ni 1.641 -3.513 -1.867", "Ni -1.641 -3.513 -1.867", "Ni 1.641 -3.513 1.867", "Ni -1.641 -3.513 1.867"]}, "Cl on the Ni site 2a": {"place in the crystal, Å": [0.0, 0.0, 0.0], "nearest atoms, from there": ["Cl 0 0.477 0", "Ni -1.648 -1.911 0", "Ni 1.648 -1.911 0", "Al 0 -1.68 1.906", "Al 0 -1.68 -1.906", "Ni 1.713 1.88 0", "Ni -1.713 1.88 0", "Al 0 1.734 -2.037", "Al 0 1.734 2.037", "Ni -1.872 -0.003 -1.941", "Ni 1.872 -0.003 1.941", "Ni -1.872 -0.003 1.941", "Ni 1.872 -0.003 -1.941", "Al 3.303 -0.032 0", "Al -3.303 -0.032 0", "Al 0 -3.705 0", "Ni 0 0.003 3.72", "Ni 0 0.003 -3.72", "Al 0 3.736 0", "Al -3.284 -2.071 -1.865", "Al 3.284 -2.071 1.865", "Al -3.284 -2.071 1.865", "Al 3.284 -2.071 -1.865", "Al -3.292 2.072 -1.881", "Al 3.292 2.072 1.881", "Al -3.292 2.072 1.881", "Al 3.292 2.072 -1.881"]}, "Cl on the Ni site 4e": {"place in the crystal, Å": [1.64, 1.853, 0.0], "nearest atoms, from there": ["Cl 0.081 0.604 0", "Al 1.596 -1.883 0", "Ni -1.635 -1.857 0", "Al -1.707 -0.26 -1.918", "Al -1.707 -0.26 1.918", "Ni 1.763 1.916 0", "Al 1.744 0.179 1.97", "Al 1.744 0.179 -1.97", "Ni -0.204 1.918 -1.897", "Ni -0.204 1.918 1.897", "Al -1.856 1.982 0", "Ni 0.19 -1.899 1.935", "Ni 0.19 -1.899 -1.935", "Ni -3.292 -0.023 0", "Ni 3.304 -0.03 0", "Ni -0.001 -0.012 3.704", "Ni -0.001 -0.012 -3.704", "Ni -0.009 -3.71 0", "Ni 0 3.753 0", "Ni 3.087 -1.868 1.859", "Ni 3.087 -1.868 -1.859", "Ni -3.113 1.841 -1.912", "Ni -3.113 1.841 1.912", "Al -1.631 -3.494 1.872", "Al -1.631 -3.494 -1.872", "Al 1.654 3.517 -1.876", "Al 1.654 3.517 1.876"]}, "Cl bound to a vacancy on the Ni site 4h": {"place in the crystal, Å": [1.812, 0.0, 1.866], "nearest atoms, from there": ["Cl -0.18 0 0.785", "Al 1.361 0 -1.802", "Al -1.903 -1.73 -0.071", "Al -1.903 1.73 -0.071", "Ni -1.803 0 -1.89", "Al 1.794 0 1.929", "Al 1.54 -2.148 -0.02", "Al 1.54 2.148 -0.02", "Ni -0.175 1.923 -1.897", "Ni -0.175 -1.923 -1.897", "Ni -0.194 1.91 1.931", "Ni -0.194 -1.91 1.931", "Ni -1.95 0 1.959", "Ni 2.999 0 -0.067", "Ni -3.611 0 -0.035", "Ni -0.352 -3.689 -0.01", "Ni -0.352 3.689 -0.01", "Ni -0.007 0 -3.72", "Ni 0.046 0 3.762", "Ni 3.094 -1.843 -1.873", "Ni 3.094 1.843 -1.873", "Ni 3.147 1.917 1.858", "Ni 3.147 -1.917 1.858", "Ni -3.467 -1.889 1.863", "Ni -3.467 1.889 1.863", "Ni -3.464 -1.86 -1.905", "Ni -3.464 1.86 -1.905"]}}, "run_times": ["r²SCAN relaxation of the perfect crystal in our DFT code (8 atoms): 43 s on 8 vCPUs (Intel Xeon).", "r²SCAN relaxations from several starts, without symmetry, in our DFT code, 7 runs (64 to 65 atoms): 477 to 2,335 s each on 16 vCPUs (AMD EPYC, Intel Xeon 6975P-C, Intel Xeon Platinum 8488C).", "r²SCAN search for lower electronic states in our DFT code, 6 runs (64 to 65 atoms): 281 to 1,058 s each on 16 vCPUs (AMD EPYC, Intel Xeon, Intel Xeon 6975P-C).", "PBEsol stresses of the perfect crystal, for its volume, in our DFT code (8 atoms): 118 s on 8 vCPUs (Intel Xeon).", "PBEsol search for lower electronic states in our DFT code, 6 runs (64 to 65 atoms): 158 to 568 s each on 16 vCPUs (AMD EPYC, Intel Xeon).", "RPBE stresses of the perfect crystal, for its volume, in our DFT code (8 atoms): 117 s on 8 vCPUs (Intel Xeon).", "RPBE search for lower electronic states in our DFT code, 6 runs (64 to 65 atoms): 186 to 345 s each on 16 vCPUs (AMD EPYC, AMD EPYC 9755, Intel Xeon).", "r²SCAN relaxation in our DFT code, 7 runs (192 to 193 atoms): 304 to 1,383 s each on 16 vCPUs (AMD EPYC, AMD EPYC 9755, Intel Xeon, Intel Xeon 6975P-C).", "r²SCAN residual resistivity in our DFT code, in which at least one calculation stopped for want of memory, 3 runs: 502 to 1,265 s each on 16 vCPUs (AMD EPYC, AMD EPYC 9755).", "r²SCAN residual resistivity in our DFT code, 3 runs (192 to 193 atoms): 37 to 49 s each on one H100.", "PBEsol residual resistivity in our DFT code, in which at least one calculation stopped for want of memory, 3 runs: 479 to 944 s each on 16 vCPUs (AMD EPYC, AMD EPYC 9755, Intel Xeon).", "PBEsol residual resistivity in our DFT code, 3 runs (192 to 193 atoms): 30 to 44 s each on one H100.", "RPBE residual resistivity in our DFT code, in which at least one calculation stopped for want of memory, 3 runs: 317 to 1,456 s each on 16 vCPUs (AMD EPYC, Intel Xeon).", "RPBE residual resistivity in our DFT code, 3 runs (192 to 193 atoms): 32 to 40 s each on one H100.", "LAK stresses of the perfect crystal, for its volume, in our DFT code (8 atoms): 35 s on 8 vCPUs (AMD EPYC).", "LAK residual resistivity in our DFT code, in which at least one calculation stopped for want of memory, 3 runs: 618 to 769 s each on 16 vCPUs (AMD EPYC 9755, Intel Xeon).", "LAK residual resistivity in our DFT code, 3 runs (192 to 193 atoms): 34 to 44 s each on one H100.", "r²SCAN residual resistivity in our DFT code, 14 runs (64 to 192 atoms): 79 to 2,237 s each on 16 vCPUs (AMD EPYC, AMD EPYC 9755, AMD EPYC 9R45, Intel Xeon, Intel Xeon 6975P-C).", "r²SCAN single point on the perfect supercell in our DFT code, 2 runs (64 to 192 atoms): 22 to 80 s each on 16 vCPUs (AMD EPYC).", "PBEsol single point on the perfect supercell in our DFT code (192 atoms): 76 s on 16 vCPUs (AMD EPYC).", "RPBE single point on the perfect supercell in our DFT code (192 atoms): 80 s on 16 vCPUs (AMD EPYC).", "r²SCAN stresses of the perfect crystal, for its volume, in our DFT code (8 atoms): 92 s on 8 vCPUs (AMD EPYC).", "PBEsol residual resistivity in our DFT code, 3 runs (192 atoms): 840 to 1,597 s each on 16 vCPUs (Intel Xeon, Intel Xeon 6975P-C).", "LAK residual resistivity in our DFT code, 3 runs (192 atoms): 864 to 1,422 s each on 16 vCPUs (AMD EPYC 9755, Intel Xeon, Intel Xeon 6975P-C).", "RPBE residual resistivity in our DFT code, 3 runs (192 atoms): 1,001 to 1,648 s each on 16 vCPUs (Intel Xeon)."]}